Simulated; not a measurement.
{"formula": "YCu", "space_group": "Pm-3m", "property": "relaxed structure and ground state", "method": {"name": "r²SCAN0", "program": "dft", "in_general": "The crystal is relaxed with density functional theory in a plane-wave PAW code, using r²SCAN0, a hybrid of r²SCAN with a quarter of exact exchange, with spin. DFT starts from a learned potential's guess (PET-MAD or PET-OMat) where that lies near the starting structure, and from the starting structure too where the guess goes far. A few collinear magnetic orders are tried wherever a moment survives, and the relaxation keeps the starting symmetry unless such an order lowers it. All this is at 0 K, for perfectly ordered crystals, without zero-point energy, spin–orbit coupling, a Hubbard U or long-range dispersion forces. Here r²SCAN relaxes each crystal first and searches its magnetic orders. r²SCAN0 then relaxes it again on a coarser k-mesh, and its energy is corrected to the usual mesh by the change that r²SCAN shows between the two. In HSE06, where we tested it, that leaves an error of about 2 meV per atom in an insulator, and up to 20 in a metal. Where both functionals give a crystal no moments and a gap of over 0.15 eV, and r²SCAN shows that the coarser mesh displaces its structure, that is corrected in the same way."}, "notes": ["r²SCAN0 began from r²SCAN's result, and ran on a coarser k-mesh. Its energy is corrected to the usual mesh by the change that r²SCAN shows between the two, which in a metal leaves it uncertain by 5 to 20 meV per atom."], "structure": {"cell": {"a": 3.48}, "sites": [["Y", "1a", 0, 0, 0], ["Cu", "1b", 0.5, 0.5, 0.5]], "relaxed_in": "r²SCAN0", "starting_structure": "a calculated one from the Materials Project", "before_relaxation": {"space_group": "Pm-3m", "cell": {"a": 3.458}, "sites": [["Y", "1a", 0, 0, 0], ["Cu", "1b", 0.5, 0.5, 0.5]]}}, "values": {"volume_Å3_per_atom": 21.08, "density_g_per_cm3": 6.0, "formation_energy_eV_per_atom": -0.195, "band_gap_eV": 0.0, "magnetic_order": "none"}, "notes_on_the_results": {"notes": ["Relaxed YCu: space group Pm-3m, 2 atoms in the primitive cell, 21.08 Å³ per atom, 6.00 g/cm³", "Neighbours: Y has 8 Cu at 3.01 Å and 6 Y at 3.48 Å. Cu has 8 Y at 3.01 Å and 6 Cu at 3.48 Å.", "Formation energy: −0.195 eV per atom, from hcp Y (space group P6_3/mmc, antiferromagnetic in the lowest state that our search found in r²SCAN0, unlike the real metal) and fcc Cu (space group Fm-3m).", "Magnetism: no moments. No lower state with moments came from a search in r²SCAN.", "r²SCAN had relaxed the crystal to 20.77 Å³ per atom.", "Band gap (r²SCAN0): none, so it is a metal."]}, "run_times": {"this_calculation": ["r²SCAN single point, 12 runs: from 4 s (2 atoms, 11×11×11 k-mesh) to 12 s (4 atoms, 864 k-points, spin-polarised, light settings) on 4 vCPUs (AMD EPYC), summing to 76 s.", "r²SCAN relaxation, 2 runs (2 atoms): 6 s (2,000 k-points, 2 steps) and 11 s (5,324 k-points, 4 steps) on 4 vCPUs (AMD EPYC).", "r²SCAN0 relaxation (2 atoms, 11×11×11 k-mesh, 4 steps): 2.2 min on 16 vCPUs (Intel Xeon).", "Together these used 42 vCPU-minutes."]}}